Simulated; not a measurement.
{"formula": "Mg3BN3", "space_group": "P6_3/mmc", "property": "point defect", "of": {"defect": "B on N's site", "site": ["N", "4e", 0, 0, 0.0837]}, "method": {"name": "r²SCAN supercell at one k-point, searched from several starting structures in PBEsol, corrected for its size, and set against HSE06's band edges", "program": "VASP 6.6.1, with our DFT code for the band edges and the permittivity, and pydefect 0.10.1 for the correction", "known_error": "This sort of defect wasn't checked systematically, but donors' levels deeper than 0.1 eV were 0.4 eV from measured ones on average, and anion vacancies' 0.6 eV, and localised holes were up to 0.8 eV too deep; formation energies were 0.5 eV off for Schottky and Frenkel pairs, nearly all in halides, and a like calculation of neutral oxygen vacancies was 0.8 eV off."}, "notes": ["N₂ is taken as no richer than at 1000 K and 1 bar, and all else is at 0 K.", "The remaining notes are on the crystal's structure and ground state.", "The gap in r²SCAN is typically 20 to 30% too narrow, by our tests."], "caution": "Some of these results are doubtful; see the notes after them.", "structure": {"cell": {"a": 3.535, "c": 16.006}, "sites": [["Mg", "2b", 0, 0, 0.25], ["Mg", "4f", "1/3", "2/3", 0.1227], ["B", "2a", 0, 0, 0], ["N", "2c", "1/3", "2/3", 0.25], ["N", "4e", 0, 0, 0.0837]], "relaxed_in": "r²SCAN", "starting_structure": "a measured one from the Crystallography Open Database"}, "values": {"host_band_gap_eV": 2.53, "stable_charges": [0, -1, -2], "further_charges_may_be_stable": true, "transition_levels": [{"charges": "0/-1", "above_valence_band_eV": null, "below_conduction_band_eV": null}, {"charges": "-1/-2", "above_valence_band_eV": 2.5, "below_conduction_band_eV": 0.04, "kind": "hole localised at the defect"}], "formation_energy_with_fermi_level_at_valence_band_top_eV": {"0": 3.6, "-1": 5.18, "-2": 7.67}, "formation_energy_with_fermi_level_in_mid_gap_eV": 3.6, "growth_for_these_energies": {"favours_the_defect": "most", "chemical_potentials_from_elements_at_0_K_eV": {"B": -0.45, "N": -2.31}, "in_equilibrium_with": ["the phases into which the crystal would decompose, in its place", "elemental Mg", "solid BN from the Materials Project"]}, "opposite_growth": {"chemical_potentials_from_elements_at_0_K_eV": {"B": -1.73, "N": -1.03}, "in_equilibrium_with": ["the phases into which the crystal would decompose, in its place", "N₂ gas at 1000 K and 1 bar", "solid Mg₃N₂ from the Materials Project"], "adds_to_formation_energy_eV": 2.55}, "unpaired_electrons": {"0": 2, "-1": 1, "-2": 0}}, "ground_state": {"method": "r²SCAN", "program": "our DFT code", "energy_above_hull_meV_per_atom": 16, "magnetic_order": "none"}, "notes_on_the_results": {"notes": ["Charges from 0 to −2 were calculated, in a supercell of 126 atoms whose images lie 10.6 Å apart. There, at one mean-value k-point, away from Γ, VASP relaxed seven defect structures with PBEsol, and then, with r²SCAN, the best at each charge that the defect held. A relaxation stops, often at its first step in the second functional, once it is predicted to gain under 4 meV more in the first or 8 meV in the second, and that gain is counted. One that runs out of steps may have up to 50 meV left. The size correction (after Kumagai and Oba) uses a static permittivity of 6.3 to 13.6 by axis. Of two sites it is on the one that is lowest at a charge of −2, by 2.28 eV in PBEsol. Its other charges were started only there, and on another site its levels may differ.", "Aligned by the mean electrostatic potential, HSE06's valence-band top lies 0.60 eV below r²SCAN's, and its conduction-band bottom 0.15 eV above r²SCAN's, whose gap is 1.78 eV with the supercell's settings. Unless it is said below, a deep level stays put while those edges move, so its depth changes by that edge's shift.", "The level (0/−1) isn't settled, since if the localised hole comes out too deep, it comes out too near the valence band. The crossing (0/−2) doesn't depend on that, and lies 2.04 eV above the valence-band top. At the level (−1/−2) the hole is localised on a single B (one with 1 B neighbour). Its energy is taken from the orbital that it empties, in the distorted cell with that orbital filled, since r²SCAN would spread it out, and moves with the valence-band top from r²SCAN to HSE06. In our tests holes that spread this far over their neighbours came out 0.2 to 0.3 eV too deep in a cell of the usual size.", "At a charge of −2, it has 1 B at 1.51 Å and 3 Mg at 2.18 Å, where N had 1 B at 1.34 Å and 3 Mg at 2.13 Å. At a charge of 0, with two unpaired electrons and 52% of the atoms' spin on one B, it has 1 B at 1.57 Å and 3 Mg at 2.35 Å, where N had 1 B at 1.34 Å and 3 Mg at 2.13 Å. At a charge of −1 the defect has the localised hole. 41% of its orbital is on one B, with 14% on one N, 10% on another B and 7% on one Mg nearby. The first B's bond to B, of 1.51 Å, lengthens by 0.02 Å. Farther out, three Mg at 2.18 Å move most, by 0.10 Å.", "These energies put the crystal 16 meV per atom above its competing phases of other formulas, which is within the functional's error, so it is taken as level with them, which narrows the chemical potentials' range or fixes them.", "No run was made at a positive charge, since the search stops where PBEsol shows no level of the defect's own for more holes, so such a state isn't ruled out.", "By this method a hole also traps itself in the perfect crystal, by perhaps 0.23 eV, so no more than the rest of its depth binds it to the defect.", "These numbers aren't settled, and are only for information. Counted from the valence-band top, the runs put the level (0/−1) at 1.58 eV.", "The level (−1/−2) lies so near the conduction-band bottom that the charge −2 may not be stable. Each charge's spin was chosen in PBEsol, at a k-point that splits degenerate levels, so a higher one may be the true one. Only the nearest neighbours are listed, so longer bonds may be left out. HSE06 often makes so wide a gap too narrow, by a few tenths of an eV or, in the widest, by over 2 eV, so levels may lie further from one edge or both than is given, and one just inside the true gap may be missed. The edges' error also passes into the formation energies of charged states, and of those with a shallow or localised carrier.", "The remaining notes are on the crystal's structure and ground state.", "Only estimates put some other structures of this formula higher, so one may still be lower. They rest partly on a stored DFT result in our DFT code's r²SCAN+rVV10, shifted by a fit to the scale of our DFT code's r²SCAN, and partly on a structure that a learned potential relaxed, and DFT didn't."]}, "run_times": {"this_property": ["Our DFT code, r²SCAN single point (14 atoms, 98 k-points): 6 s on 4 vCPUs (AMD EPYC).", "Our DFT code, HSE06 single point (14 atoms, 98 k-points): 17 s on 16 vCPUs (AMD EPYC).", "Our DFT code, r²SCAN single point with band energies (14 atoms, 128 k-points, bands at 4 k-points): 8 s on 4 vCPUs (AMD EPYC).", "Our DFT code, r²SCAN DFPT Γ-point phonons, permittivity and Born charges with their ground state (14 atoms, 128 k-points, further k-points of its own for the field's response): 18 s on 16 vCPUs (AMD EPYC).", "pydefect, finite-size charge corrections, 14 runs: 2 to 5 s each on 4 vCPUs (AMD EPYC), summing to 46 s.", "Its runs, timed or not, include those on the perfect crystal, and any on an element, but not those behind its hull of competing phases."]}}